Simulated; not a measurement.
{"step": "Al(CH3CH(CH3)O)(N(CH3)2)* → Al(CH3CH(CH3)O)* + N(CH3)2*", "face": "Al₃Ti(110)", "about": "Part of a network of reactions for the thermal atomic layer deposition of Al3Ti on itself. The slab was cut from the crystal at rev-vdW-DF2's lattice (a = 3.833, c = 8.610 Å), and is 8.1 Å thick, with its lowest 57% of atoms held and Al outermost. In rev-vdW-DF2 it had the lowest surface energy of 23 endings of 9 low-index faces that aren't polar, each in its smallest cell, at chemical potentials midway between those of the film's equilibria with its two neighbouring solids. In rev-vdW-DF2's tests of this slab with Cl, CO and an adatom, a finer k-mesh than the energies' moved an energy of adsorption by up to 0.03 eV (1.9%), a wider cell (where the site was the same) by 0.007 eV (0.5%), and more held layers by 0.07 eV (4.5%), where the percentages are of those energies' mean size.", "method": "Plane-wave PAW DFT in our DFT code. rev-vdW-DF2 made the structures and vibrations, from starts that learned potentials proposed, and r²SCAN+rVV10, optB88-vdW and RPBE are single points on those structures. optB88-vdW is close kin to rev-vdW-DF2, so their agreement shows little, and RPBE has no dispersion, so it binds large fragments too weakly. A star marks what is adsorbed. Each fragment is alone in its cell on a clean face, where a film that grows is crowded and rough. Energies are electronic, with no zero-point energy unless they say so. The slab is Al66Ti18, with its lowest 48 atoms held, in a cell of 1.40 nm² by 27.5 Å, with a dipole correction. Its k-mesh is 2×2 shifted for structures and 3×3 shifted for energies, which are extrapolated from a Gaussian smearing of 0.2 eV. Each energy had a search for lower electronic states. rev-vdW-DF2's also tested for a magnet, and the other methods have spin only where it found one. Wavenumbers are with the slab held still, so by the reduced mass the stretch of a bond to one of its atoms is too low, by up to about half where that atom is much the lighter. Reactants and products are each at their lowest found, and apart, from runs that aren't among those timed here. Atoms count as bonded within 1.22 times the sum of their covalent radii plus 0.1 Å, and hollows of different stacking aren't told apart.", "search": "The learned potential PET-MAD began 18 scans and 40 guesses with the bonds half made, and refined the lowest, which it also tried at 24 other places. Another learned potential climbed from 32 copies of the lowest tops. DFT tried 4 of the lowest paths, and a lower one may exist. Moves between sites and conformers are taken to be faster than the step. One calculator jumped between all these structures, which is the likely cause of any warning on its trajectory's energy.", "known_errors": ["Against 15 barriers of small molecules on Ru, Rh, Ir and NiAl, derived from measurements (three are those of functionals that match molecular beams, one of them RPBE), the mean absolute error was 0.41 eV (46% of the mean size) in rev-vdW-DF2, 0.50 (55%) in r²SCAN+rVV10, 0.35 (39%) in optB88-vdW and 0.16 (18%) in RPBE. On average rev-vdW-DF2 put the 7 from the gas 0.56 eV (77%) too low, the 5 splittings on the surface 0.29 eV (31%) too low and the 3 recombinations 0.28 eV (22%) too high. In rev-vdW-DF2, 29 differences between them of over 0.2 eV (0.87 on average) were 58% off, and 86% had the right sign. So rev-vdW-DF2 missed our pass mark (0.2 eV and 25%, with differences under 50% off and 85% right in sign). RPBE met it. Trends between faces are barely tested. No measured case had a halogen, a precursor or a large ligand, or was on Mo or a silicide.", "In all 26 whole reactions that were checked against tabulated enthalpies (of metal halides, carbonyls and RuO₄), all four methods put the way from the gaseous precursor to the film too far uphill, by a mean 1.6 to 1.9 eV a molecule (47% to 57% of the mean size). Their spread doesn't show this error, and how it's shared among the steps is unknown.", "A random 162 steps were searched again on PET-MAD alone, about three times as hard and from another seed. In rev-vdW-DF2 its top was over 0.1 eV lower (about 14% of a typical barrier) in 24, and that much higher in 11. Only 10 of the lower ones were converged saddles that lead to the products, and those were at most 0.5 eV lower.", "As a test of the program alone, VASP made r²SCAN+rVV10 single points on the same structures for 1099 steps of smaller fragments without spin. Its barriers differed from our DFT code's by a mean 0.004 eV (0.6% of their mean size), and by at most 0.03."], "outcome": "The top is a saddle that was converged on DFT's forces, with a negative curvature along its mode. DFT relaxations from its two sides gave the structures before and after it. Those could stop at 0.05 eV/Å, so either may be a shelf and no true minimum.", "top_above_the_reactants_eV": {"rev-vdW-DF2": 1.12, "r²SCAN+rVV10": 1.19, "optB88-vdW": 1.11, "RPBE": 0.92, "range": "0.27 eV, 25% of their mean size (0.08 eV without RPBE)"}, "reaction_energy_eV": {"rev-vdW-DF2": 0.58, "r²SCAN+rVV10": 0.59, "optB88-vdW": 0.59, "RPBE": 0.38, "range": "0.21 eV, 39% of their mean size (0.01 eV without RPBE)", "signs": "agree"}, "rates": {"about": "By transition-state theory, at kT/h over the highest in free energy of the top and the two sides, with no tunnelling, diffusion or count of equivalent paths. Where two fragments meet, a constant is per site, and is to be multiplied by both coverages. The adsorbate's atoms vibrate harmonically on a rigid slab, with imaginary modes and those under 50 cm⁻¹ raised to that, which understates the entropy of what is loosely bound.", "°C": [200, 300, 400], "forward": {"rev-vdW-DF2_zero_point_change_to_the_top_eV": -0.05, "rev-vdW-DF2_prefactor_over_the_top_at_300_°C_per_s": "7.1e+13", "log10_rate_constant_per_s": {"rev-vdW-DF2": [2.4, 4.5, 5.9], "r²SCAN+rVV10": [1.6, 3.8, 5.3], "optB88-vdW": [2.5, 4.5, 6.0], "RPBE": [4.5, 6.2, 7.4], "range": [2.9, 2.4, 2.1], "range_without_RPBE": [0.9, 0.7, 0.7]}}, "backward": {"rev-vdW-DF2_zero_point_change_to_the_top_eV": -0.04, "rev-vdW-DF2_prefactor_over_the_top_at_300_°C_per_s": "1.1e+13", "log10_rate_constant_per_s": {"rev-vdW-DF2": [7.6, 8.6, 9.3], "r²SCAN+rVV10": [7.0, 8.1, 8.8], "optB88-vdW": [7.9, 8.8, 9.5], "RPBE": [7.7, 8.7, 9.3], "range": [0.9, 0.7, 0.7], "range_without_RPBE": [0.9, 0.7, 0.7]}}}, "in_rev-vdW-DF2": {"apart": {"Al(CH3CH(CH3)O)(N(CH3)2)*": "Al to 4 Al and 1 Ti; O to 1 Al; N to 1 Al", "Al(CH3CH(CH3)O)*": "Al to 4 Al and 1 Ti", "N(CH3)2*": "N to 2 Al"}, "along_the_path": {"before": {"eV_against_the_top_on_the_structures_mesh": -1.04, "parting_Al1–N17_Å": 1.93, "bonded": "Al to 4 Al and 1 Ti; O to 1 Al; N to 1 Al"}, "top": {"eV_against_the_top_on_the_structures_mesh": 0.0, "parting_Al1–N17_Å": 3.05, "bonded": "Al to 4 Al and 1 Ti; N to 1 Al"}, "after": {"eV_against_the_top_on_the_structures_mesh": -0.56, "parting_Al1–N17_Å": 3.8, "bonded": "Al to 4 Al and 1 Ti; N to 2 Al"}}, "at_the_top": {"bonds_to_the_slab_Å": {"Al1–Ti(s)": [2.55], "Al1–Al(s)": [2.79, 2.84, 2.92, 3.05], "N17–Al(s)": [1.87]}, "own_bonds_Å": {"C2–C6": 1.52, "C6–C8": 1.52, "Al1–O12": 1.71, "C6–O12": 1.43, "C13–N17": 1.46, "N17–C18": 1.46}, "bader_charge_e": -0.89, "bader_charges_e": {"Al1": 0.73, "C2": 0.02, "C6": 0.53, "C8": 0.03, "O12": -1.36, "C13": 0.33, "N17": -1.38, "C18": 0.32}, "work_function_eV": {"clean": 4.3, "with_it": 4.04}, "d_band_centre_of_the_bonded_atoms_when_clean_eV": 1.23, "largest_move_of_a_slab_atom_Å": 0.18, "wavenumbers_cm-1": "125i 19 31 49 62 64 93 111 125 146 165 197 213 222 224 259 267 274 348 412 452 483 677 854 897 912 929 1007 1039 1065 1104 1109 1117 1135 1149 1222 1314 1323 1343 1360 1386 1405 1411 1420 1424 1428 1437 1438 1451 1455 2834 2855 2859 2893 2904 2923 2946 2959 2971 2990 3006 3018 3020", "structure_Å": "Al1 0.00 0.00 1.27; C2 2.70 0.15 3.65; H3 2.75 -0.90 3.96; H4 3.38 0.74 4.28; H5 3.06 0.22 2.61; C6 1.27 0.66 3.76; H7 1.24 1.71 3.42; C8 0.74 0.59 5.18; H9 1.36 1.19 5.86; H10 0.75 -0.46 5.53; H11 -0.30 0.95 5.23; O12 0.42 -0.13 2.91; C13 -2.01 3.17 2.83; H14 -1.62 4.01 2.25; H15 -2.97 3.49 3.28; H16 -1.31 2.95 3.66; N17 -2.19 2.00 1.98; C18 -2.79 0.89 2.71; H19 -2.15 0.57 3.56; H20 -2.94 0.02 2.05; H21 -3.78 1.17 3.12; Ti(s) -0.29 -0.03 -1.27; Al(s) -1.68 -2.20 -0.02; Al(s) 1.11 2.20 -0.05; Al(s) 1.10 -2.26 -0.04; Al(s) -1.70 2.10 0.17"}}, "run_times": ["a search for a fragment's poses with the learned potential PET-MAD (105 atoms): 1,076 s on 16 vCPUs (Intel Xeon).", "a search for a step's saddles with the learned potential PET-MAD (105 atoms): 2,008 s on 16 vCPUs (Intel Xeon).", "rev-vdW-DF2 search for a saddle and its ends in our DFT code, with the learned potential PET-MAD choosing the steps, 2 runs (105 atoms): 466 to 1,358 s each on 16 vCPUs (Intel Xeon).", "rev-vdW-DF2 relaxation of a slab in our DFT code (84 atoms): 22 s on 16 vCPUs (AMD EPYC).", "rev-vdW-DF2 single point on a slab in our DFT code, with a search for lower electronic states, 3 runs (84 to 105 atoms): 15 to 582 s each on 16 vCPUs (AMD EPYC, Intel Xeon).", "r²SCAN+rVV10 single point on a slab in our DFT code, with a search for lower electronic states, 2 runs (84 to 105 atoms): 85 to 142 s each on 16 vCPUs (AMD EPYC).", "optB88-vdW single point on a slab in our DFT code, with a search for lower electronic states, 2 runs (84 to 105 atoms): 29 to 67 s each on 16 vCPUs (AMD EPYC, Intel Xeon).", "RPBE single point on a slab in our DFT code, with a search for lower electronic states, 2 runs (84 to 105 atoms): 21 to 82 s each on 16 vCPUs (AMD EPYC, Intel Xeon).", "searches for saddles and their ends with a learned potential, and not DFT (105 atoms): 36 s on one shared H100.", "rev-vdW-DF2 force constants of an adsorbate by finite differences in our DFT code, 4 runs (105 atoms): 398 to 742 s each on 16 vCPUs (AMD EPYC, Intel Xeon)."]}